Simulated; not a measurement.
{"fragment": "CHOH", "formula": "CH2O", "face": "IrAl(110)", "about": "Part of a network of reactions for the thermal atomic layer deposition of IrAl on itself. The slab was cut from the crystal at rev-vdW-DF2's lattice (a = 3.006 Å), and is 6.5 Å thick, with its lowest 50% of atoms held and Al and Ir outermost. In rev-vdW-DF2 it had the lowest surface energy, by only 1 to 3%, of 8 endings of 5 low-index faces that aren't polar, each in its smallest cell, at chemical potentials midway between those of the film's equilibria with its two neighbouring solids. In rev-vdW-DF2's tests of this slab with Cl, CO and an adatom, a finer k-mesh than the energies' moved an energy of adsorption by up to 0.04 eV (2.2%), a wider cell (where the site was the same) by 0.02 eV (1.0%), and more held layers by 0.08 eV (4.1%), where the percentages are of those energies' mean size.", "method": "Plane-wave PAW DFT. rev-vdW-DF2 made the structures and vibrations, from starts that learned potentials proposed, and r²SCAN+rVV10, optB88-vdW and RPBE are single points on those structures. optB88-vdW is close kin to rev-vdW-DF2, so their agreement shows little, and RPBE has no dispersion, so it binds large fragments too weakly. A star marks what is adsorbed. Each fragment is alone in its cell on a clean face, where a film that grows is crowded and rough. Energies are electronic, with no zero-point energy unless they say so. The slab is Al32Ir32, with its lowest 32 atoms held, in a cell of 1.02 nm² by 22.5 Å, with a dipole correction. Its k-mesh is 2×2 shifted for structures and 3×3 for energies, which are extrapolated from a Gaussian smearing of 0.2 eV. Each energy had a search for lower electronic states. rev-vdW-DF2's also tested for a magnet, and the other methods have spin only where it found one. Free molecules and solids were relaxed in rev-vdW-DF2 too, in cells and meshes of their own, and each method has one cutoff for them and the slab. Atoms count as bonded within 1.22 times the sum of their covalent radii plus 0.1 Å, and hollows of different stacking aren't told apart. Wavenumbers are with the slab held still, so by the reduced mass the stretch of a bond to one of its atoms is too low, by up to about half where that atom is much the lighter.", "search": "The learned potential PET-MAD relaxed 40 starts, which were made by docking it at random sites. It then tried 16 changes to the lowest. Another learned potential relaxed 96 more starts. DFT relaxed 3 of the proposed structures.", "known_errors": ["Against 9 binding energies of H, O and small molecules on Ru, Rh and Ir, derived from measurements, the mean absolute error was 0.33 eV (29% of the mean size) in rev-vdW-DF2, 0.49 (43%) in r²SCAN+rVV10, 0.33 (29%) in optB88-vdW and 0.29 (25%) in RPBE. In rev-vdW-DF2, all of them were too strong. RPBE's error is mostly that of NH₃ and two alkanes, which it binds too weakly or not at all. In rev-vdW-DF2, 7 differences between them of over 0.2 eV (0.61 on average) were 25% off, and 100% had the right sign. So rev-vdW-DF2 missed our pass mark (0.2 eV and 25%, with differences under 50% off and 85% right in sign). Trends between faces are barely tested. No measured case had a halogen, a precursor or a large ligand, or was on Mo or a compound.", "A random 75 early fragments were searched again, about three times as hard and from another seed. In rev-vdW-DF2 that found a state over 0.1 eV lower (3% of a mean formation energy) in 6 of them, by at most 0.8 eV. The larger ones among them had had about 50 to 65 starts on PET-MAD, where later ones have 112."], "formation_energy_eV": {"reaction": "CH4(g) + H2O(g) → CHOH* + 2 H2(g)", "rev-vdW-DF2": 1.05, "r²SCAN+rVV10": 1.11, "optB88-vdW": 1.08, "RPBE": 1.62, "range": "0.57 eV, 47% of their mean size (0.06 eV without RPBE)", "signs": "agree"}, "in_rev-vdW-DF2": {"bonded": "C to 1 Ir", "bonds_to_the_slab_Å": {"C1–Ir(s)": [1.94]}, "own_bonds_Å": {"C1–H2": 1.1, "C1–O3": 1.32, "O3–H4": 1.0}, "bader_charge_e": 0.0, "bader_charges_e": {"C1": 0.48, "H2": 0.06, "O3": -1.09, "H4": 0.54}, "work_function_eV": {"clean": 5.22, "with_it": 5.02}, "d_band_centre_of_the_bonded_atoms_when_clean_eV": -1.69, "largest_move_of_a_slab_atom_Å": 0.2, "wavenumbers_cm-1": "81 108 202 336 623 715 963 1197 1244 1397 2970 3063", "poses_and_their_eV_above_it_on_the_structures_mesh": [["C to 1 Ir", 0.0], ["C to 1 Al and 2 Ir; O to 1 Al", 0.22], ["C to 1 Ir", 0.32]], "structure_Å": "C1 0.00 0.00 1.90; H2 0.51 0.72 2.55; O3 -0.62 -0.88 2.66; H4 -1.09 -1.54 2.07; Ir(s) 0.04 0.08 -0.04"}, "run_times": ["a search for a fragment's poses with the learned potential PET-MAD (68 atoms): 169 s on 16 vCPUs (Intel Xeon).", "relaxations with a learned potential, and not DFT (68 atoms): 13 s on one shared H100.", "rev-vdW-DF2 relaxation of a slab, 4 runs (64 to 68 atoms): 18 to 188 s each on 16 vCPUs (AMD EPYC, Intel Xeon).", "rev-vdW-DF2 single point on a slab, with a search for lower electronic states, 3 runs (64 to 68 atoms): 18 to 235 s each on 16 vCPUs (AMD EPYC).", "r²SCAN+rVV10 single point on a slab, with a search for lower electronic states, 2 runs (64 to 68 atoms): 67 to 107 s each on 16 vCPUs (AMD EPYC).", "optB88-vdW single point on a slab, with a search for lower electronic states, 2 runs (64 to 68 atoms): 24 to 28 s each on 16 vCPUs (AMD EPYC).", "RPBE single point on a slab, with a search for lower electronic states, 2 runs (64 to 68 atoms): 18 to 20 s each on 16 vCPUs (AMD EPYC).", "rev-vdW-DF2 force constants of an adsorbate by finite differences in the DFT code (68 atoms): 594 s on 16 vCPUs (Intel Xeon)."]}